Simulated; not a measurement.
{"formula": "Y6MgCo2", "space_group": "Immm", "property": "core-level shift in X-ray photoemission", "of": {"line": "Y 3d", "reference": "yttrium, in space group 194"}, "method": {"name": "r²SCAN without spin–orbit coupling, with a core electron lifted to the Fermi level on one atom in a supercell of 36 atoms, and the valence electrons relaxed (ΔSCF). Our own script subtracts the reference crystal's result", "program": "VASP 6.6.1", "known_error": "Our only tests on magnets were ten lines of Fe, Co, Ni, NiO, Co₃Sn₂S₂, CuBi₂O₄ and VN (to which r²SCAN gives moments), of which divalent Cu's lay 1.5 eV below the measured one, and the others from 0.7 below to 0.4 above, while in ionic oxides without moments most lines were about 1 eV too high."}, "notes": ["A positive shift is a higher binding energy than the reference's. The initial-state part is from the level's depth in the ground state, and the screening part is positive where the hole is screened less well than in the reference. Satellites, vibrations and surfaces are left out.", "The level's depth is from the crystal's own cell, and the screening part from two runs of the supercell with the same settings, with the hole and without. There the hole's atom is a species of its own, and the others may have softer PAW files.", "The reference was calculated at its measured structure.", "The remaining notes are on the crystal's structure and ground state.", "r²SCAN puts the magnetic metals Cr, Fe and Co too low in energy beside many of their compounds, so one that has been made can seem unstable, most of all where that element is among its competing phases.", "r²SCAN can give a metal moments that are too large, or that the real one lacks, and can choose the wrong order."], "caution": "Some of these results are doubtful; see the notes after them.", "values": {"binding_energy_shift_eV": null, "counted_from": "the Fermi level", "reference_counted_from": "the Fermi level"}, "structure": {"cell": {"a": 9.33, "b": 9.863, "c": 10.178}, "sites": [["Y", "8l", 0, 0.2011, 0.2365], ["Y", "8m", 0.3153, 0, 0.3243], ["Y", "8n", 0.2864, 0.182, 0], ["Mg", "2a", 0, 0, 0], ["Mg", "2c", 0.5, 0.5, 0], ["Co", "4g", 0, 0.3317, 0], ["Co", "4j", 0.5, 0, 0.1081]], "relaxed_in": "r²SCAN", "starting_structure": "a calculated one from the Alexandria database"}, "ground_state": {"method": "r²SCAN", "program": "our DFT code", "energy_above_hull_meV_per_atom": 29, "magnetic_order": "antiferromagnetic"}, "notes_on_the_results": {"notes": ["Without any hole, VASP's electrons ended with other moments or a much narrower gap, and so not in the crystal's own state. These numbers are that other state's, and aren't counted as this crystal's values.", "These are the figures that aren't counted. Y1: 155.68 eV, which is 0.12 lower than in yttrium: −0.14 from the level's depth in the ground state, and +0.01 from the screening of the hole. Y2: 155.74 eV, which is 0.06 lower than in yttrium: −0.21 from the level's depth in the ground state, and +0.14 from the screening of the hole. Y3: 155.84 eV, which is 0.04 higher than in yttrium: −0.10 from the level's depth in the ground state, and +0.15 from the screening of the hole. Their mean over the atoms is 155.75 eV, which is 0.05 lower than in yttrium: −0.15 from the level's depth in the ground state, and +0.10 from the screening of the hole.", "The spins were started in the crystal's antiferromagnetic order. The reference, yttrium, is calculated with no moments allowed, so any shift includes what the moments themselves do. The hole changes its atom's valence moment from 0.2 to 0.7 μB at Y1. A real line then has satellites, and this is the energy of its best screened part."]}, "run_times": {"this_property": ["VASP, r²SCAN ground state with its core levels, 2 runs: 54 s (2 atoms, 3,888 k-points) and 11 h (36 atoms, 96 k-points, spin-polarised) on 16 vCPUs.", "VASP, r²SCAN ΔSCF core-level binding energy from a ground state and a core-hole run, 4 runs (36 atoms): from 9.4 min (3×3×3 k-mesh) to 95 min (36 k-points, spin-polarised) on 16 vCPUs, summing to 4.0 h.", "Together these used 243 vCPU-hours.", "Its runs, timed or not, include those on its reference."]}}